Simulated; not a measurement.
{"formula": "Mg5Zn3", "space_group": "Cmmm", "property": "optical response and colour of a metal", "method": {"name": "r²SCAN", "program": "dft", "known_error": "In our tests on 21 metals, its reflectance near 633 nm missed the measured one by 4 percentage points in the median, but by 19 to 28 in copper, TiN and AuAl₂, and in an earlier test by 38 in VN."}, "notes": ["The spectrum is that of independent particles, without local fields or spin–orbit coupling. The free electrons' damping isn't calculated, but taken as 0.1 eV. The transitions between bands are smeared by 0.1 eV, and their lifetimes, which would smooth peaks and dips, are left out.", "A reflectance is a flat surface's at normal incidence, and the colour is that of its mirror reflection in daylight. They and ε are means over polarisations. The film is free-standing and has that mean ε, and the sunlight is AM1.5G. The sphere is far smaller than the wavelength, and a value for a range is a mean over photon energy.", "The lowest plasmon is taken as the first energy at which ε₁ rises through zero with an ε₂ under 2, or under 5 if that zero is sharp. The strongest peak of energy loss can lie far higher. Over 8 eV ε₁ often grazes zero, so the plasmon can be many eV wide, and another zero could have counted. Its energy hasn't been tested against measurement."], "caution": "The crystal's structure or ground state is in some doubt; see the notes after the results.", "values": {"unscreened_plasma_energy_of_free_electrons_eV": 7.45, "least_unscreened_plasma_energy_over_polarisations_eV": 7.36, "polarisation_of_plasmon_and_onset": "none, as they are those of the mean ε", "lowest_plasmon_eV": 11.64, "interband_onset_eV": null, "reflectance_percent": {"450 nm": 86, "550 nm": 85, "633 nm": 85, "650 nm": 85}, "permittivity_at_633_nm": {"ε1": -33, "ε2": 19}, "interband_ε2": {"0.5 eV": 117, "0.75 eV": 107, "1 eV": 50, "1.25 eV": 37, "1.5 eV": 33, "2 eV": 17, "3 eV": 5.2, "5 eV": 0.95}, "plasmonic_quality_−ε1/ε2_at_633_nm": 1.8, "colour_CIELAB": {"L*": 94, "a*": 0, "b*": 0, "C*": 0}, "sunlight_absorbed_by_an_opaque_piece_percent": 14, "daylight_through_a_10_nm_film_percent": 17, "width_of_hyperbolic_range_eV": 0.0, "absorption_of_a_small_sphere_in_water_um2_per_um3": {"400 to 700 nm": 5.8, "700 to 1350 nm": 1.6}, "mean_interband_ε2_from_800_to_2500_nm": 68}, "structure": {"cell": {"a": 7.252, "b": 9.132, "c": 4.501}, "sites": [["Mg", "2a", 0, 0, 0], ["Mg", "4e", 0.25, 0.25, 0], ["Mg", "4h", 0.283, 0, 0.5], ["Zn", "2b", 0.5, 0, 0], ["Zn", "4j", 0, 0.225, 0.5]], "relaxed_in": "r²SCAN", "starting_structure": "a calculated one from the Alexandria database"}, "ground_state": {"method": "r²SCAN", "program": "dft", "energy_above_hull_meV_per_atom": 58, "magnetic_order": "none"}, "notes_on_the_results": {"notes": ["The free electrons' plasma energy is 7.45 eV (7.5 along a, 7.4 along b and 7.5 along c). With the transitions between bands, the lowest plasmon lies at 11.64 eV, where the mean ε₁ rises through zero and ε₂, with the free electrons' part, is 0.29.", "The mean ε₂ of the transitions between bands is already over 1 at 0.3 eV, the lowest energy that is looked at, so no onset is given. A clear window, in which it stays under 1 just above the plasmon, is looked for only where the plasmon lies under 5 eV.", "At 633 nm, depending on the polarisation, it reflects 86% along a, 84% along b and 84% along c, a contrast of 2 points.", "The absorption of a small sphere of it in water has no strong, clear peak between 0.5 and 5 eV, but rises to 154 μm² per μm³ by 5 eV. The sphere's plasmon needs ε₁ near −3.5 and a small ε₂.", "The remaining notes are on the crystal's structure and ground state.", "Another structure of this formula, one built by analogy with a form of Mg₅Hg₃, in space group P6_3/mcm, lies 25 meV per atom below the crystal."]}, "run_times": {"this_property": ["r²SCAN single point with independent-particle optics (8 atoms, 384 k-points, 192-point k-mesh for the optics, 89 bands, k·p interpolation between the k-points): 76 s on 4 vCPUs (Intel Xeon)."]}}